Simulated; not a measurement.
{"formula": "Li2EuGeS4", "space_group": "I-42m", "property": "dielectric response", "method": {"name": "r²SCAN finite displacements for the vibrations and the Born charges, by forces and Berry phases, and HSE06 perturbation theory for the electronic permittivity, at 0 K, in its magnetic order", "program": "dft", "known_error": "In our tests of this method on magnetic insulators in which HSE06 gave a value, most of them with a U, the electronic permittivity was typically 5% from the measured one (12 crystals, whose mean errors reached 10%), and the static one typically 7% (15, many measured at room temperature, whose mean errors reached 21%)."}, "notes": ["Perturbation theory here doesn't take r²SCAN with spin, so the electronic permittivity is HSE06's, on the same structure. In our tests HSE06's electronic permittivity was 5% below the measured one in MnO, but 20 and 51% above it in two compounds of Eu.", "The indices and the reflectance, at normal incidence, hold well below the gap and above the vibrations, and the polarisability is by Clausius and Mossotti's relation. A single permittivity is a mean over directions, and the single index and the reflectance follow from the mean electronic permittivity. The principal indices are listed lowest first, and the birefringence is their spread.", "Tensors have x along a and y in the plane of a and b, and a Born tensor is that of the atom at its site's listed position, with a row for each direction of the field.", "The listed frequencies are harmonic, at Γ and transverse, with each degenerate set given once. Stability away from Γ wasn't calculated.", "The static permittivity is for a cell that keeps its shape, so it leaves out any part from a piezoelectric strain.", "The remaining notes are on the crystal's structure and ground state.", "r²SCAN can make the volume of a compound of divalent Eu 5% too small.", "r²SCAN puts europium's filled 4f states too high, so the real gap may be much wider than r²SCAN's.", "r²SCAN can choose the wrong magnetic order, or give one to a crystal that really has none."], "caution": "Some of these results are doubtful; see the notes after them.", "values": {"static_permittivity": 9.39, "electronic_permittivity": 4.82, "ionic_permittivity": 4.57, "refractive_index": 2.19, "principal_refractive_indices": [2.191, 2.196, 2.196], "birefringence": 0.006, "reflectance_below_the_gap": 0.14, "electronic_polarisability_Å3_per_formula_unit": 22.0, "static_permittivity_tensor": [[8.98, 0, 0], [0, 8.98, 0], [0, 0, 10.2]], "electronic_permittivity_tensor": [[4.82, 0, 0], [0, 4.82, 0], [0, 0, 4.8]], "born_charges_e": [{"site": "Li", "mean": 1.07, "tensor": [[1.23, 0.2, 0], [-0.2, 1.23, 0], [0, 0, 0.75]]}, {"site": "Eu", "mean": 2.46, "tensor": [[2.31, 0, 0], [0, 2.31, 0], [0, 0, 2.76]]}, {"site": "Ge", "mean": 2.83, "tensor": [[2.74, 0, 0], [0, 2.74, 0], [0, 0, 3.03]]}, {"site": "S", "mean": -1.86, "tensor": [[-1.87, -0.36, 0.03], [-0.36, -1.87, 0.03], [0.18, 0.18, -1.82]]}], "infrared_active_frequencies_cm-1": [93, 100, 155, 191, 202, 223, 366, 381, 391, 396], "permittivity_that_each_adds": [0.82, 0.57, 0.42, 0.3, 0.97, 0.09, 0.03, 1.12, 0.17, 0.08], "other_optical_frequencies_cm-1": [189, 199, 219, 260, 357], "highest_polar_longitudinal_frequency_cm-1": 452}, "structure": {"cell": {"a": 6.539, "c": 7.691}, "sites": [["Li", "4d", 0, 0.5, 0.25], ["Eu", "2a", 0, 0, 0], ["Ge", "2b", 0, 0, 0.5], ["S", "8i", 0.1973, 0.1973, 0.336]], "relaxed_in": "r²SCAN", "starting_structure": "a measured one from the Crystallography Open Database"}, "ground_state": {"method": "r²SCAN", "program": "dft", "energy_above_hull_meV_per_atom": 0, "magnetic_order": "antiferromagnetic", "kind_of_order_is_decided_in_this_method": false}, "notes_on_the_results": {"notes": ["Of the 4.57 that the ions add to the mean permittivity, 1.12 comes from the vibration at 381 cm⁻¹ (kinetic energy 75% Li and 21% S), 0.97 from that at 202 cm⁻¹ (69% Li and 29% S) and 0.82 from that at 93 cm⁻¹ (55% Eu, 25% S and 17% Ge). The polar vibrations' mean frequency, weighted by what each adds and taken over inverse squares, is 146 cm⁻¹.", "The lowest optical vibration's kinetic energy is 55% Eu, 25% S and 17% Ge, and the highest one's 67% S and 25% Ge.", "Where the gap without exact exchange is narrow or closed, as it is here, HSE06's electronic permittivity can be far off.", "For comparison, the crystal was relaxed again and calculated wholly in PBEsol, with a U of 8.8 eV on Eu. Its volume there is 2.1% smaller. Its gap on the k-mesh is then 1.89 eV. That gives a mean electronic permittivity of 5.51 and a static one of 10.3, with the lowest vibration at 90 cm⁻¹. That relaxation, and any run in PBEsol with phonons or Berry phases, count in this record's times, but not in its values.", "The remaining notes are on the crystal's structure and ground state.", "The magnetic order is undecided, since the lowest states are too close to rank with confidence."]}, "run_times": {"this_property": ["r²SCAN finite-difference Γ-point phonons with their ground state (16 atoms, 108 k-points, spin-polarised): 3.7 min on 16 vCPUs (AMD EPYC).", "r²SCAN single point with Berry-phase polarisation, 11 runs (16 atoms, 180 k-points, spin-polarised): 15 to 47 s each on 16 vCPUs (AMD EPYC), summing to 5.6 min.", "HSE06 single point (16 atoms, 36 k-points, spin-polarised): 40 s on 16 vCPUs (AMD EPYC).", "HSE06 DFPT permittivity and Born charges with their ground state (16 atoms, 36 k-points, further k-points of its own for the field's response, spin-polarised): 3.4 min on 32 vCPUs (AMD EPYC).", "PBEsol+U single point, 2 runs (16 atoms, spin-polarised): 14 s (36 k-points) and 23 s (128 k-points) on 4 vCPUs (AMD EPYC).", "PBEsol+U relaxation (16 atoms, 36 k-points, spin-polarised, 5 steps): 34 s on 4 vCPUs (AMD EPYC).", "PBEsol+U single point with band energies (16 atoms, 128 k-points, bands at 42 k-points, spin-polarised): 17 s on 16 vCPUs (AMD EPYC).", "PBEsol+U single point with band energies (16 atoms, 128 k-points, bands at 3 k-points, spin-polarised): 26 s on 4 vCPUs (AMD EPYC).", "PBEsol+U DFPT Γ-point phonons, permittivity and Born charges with their ground state (16 atoms, 48 k-points, further k-points of its own for the field's response, spin-polarised): 71 s on 16 vCPUs (AMD EPYC).", "Together these used 5.0 vCPU-hours."]}}